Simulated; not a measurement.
{"formula": "V3RuRh4", "space_group": "Amm2", "property": "Bader charges", "method": {"name": "r²SCAN, with Bader's analysis of the density", "program": "our DFT code", "known_error": "In our tests on over 100 crystals, our DFT code's and VASP's mean charges of an element differed by 0.01 e in the median, and by about 0.3 e at most, in perchlorates, where our DFT code's match a calculation with all the electrons."}, "notes": ["Sites are numbered by element in the order of the structure's list, and are given only where an element's atoms differ by 0.05 e or more.", "A Bader charge is not an oxidation state: in a salt it's usually smaller, and in an alloy it also counts how the atoms share the space.", "Our own script averages the atoms' charges, and gives any maximum of the density on a bond between two like atoms of a non-metal or metalloid to those atoms.", "Electrons between the atoms, as in an electride, count as an atom's unless the density has a maximum there.", "The remaining notes are on the crystal's structure and ground state.", "r²SCAN can give a metal moments that are too large, or that the real one lacks, and can choose the wrong order."], "caution": "The crystal's structure or ground state is in some doubt; see the notes after the results.", "values": {"mean_charges_e": {"V": 1.11, "Ru": -0.24, "Rh": -0.77}, "charges_of_unlike_sites_e": {"V1": 1.13, "V2": 1.04, "V3": 1.16}, "mean_basin_volumes_Å3": {"V": 9.6, "Ru": 14.6, "Rh": 16.1}}, "structure": {"cell": {"a": 4.291, "b": 5.391, "c": 9.324}, "sites": [["V", "2a", 0, 0, 0], ["V", "2a", 0, 0, 0.492], ["V", "2b", 0.5, 0, 0.6722], ["Ru", "2b", 0.5, 0, 0.1636], ["Rh", "4d", 0, 0.2503, 0.7409], ["Rh", "4e", 0.5, 0.2494, 0.9192]], "relaxed_in": "r²SCAN", "starting_structure": "a calculated one, made by putting other elements into a structure from the Materials Project or the Crystallography Open Database and relaxing it with the learned potential PET-OMat"}, "ground_state": {"method": "r²SCAN", "program": "our DFT code", "energy_above_hull_meV_per_atom": 32, "magnetic_order": "antiferromagnetic", "kind_of_order_is_decided_in_this_method": false}, "notes_on_the_results": {"notes": ["The remaining notes are on the crystal's structure and ground state.", "The magnetic order is undecided, since the lowest states are too close to rank with confidence."]}, "run_times": {"this_property": ["Our DFT code, r²SCAN single point with Bader charges (16 atoms, 432 k-points, spin-polarised): 3.3 min on 16 vCPUs (AMD EPYC)."]}}